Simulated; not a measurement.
{"formula": "Tl3Mn2PaSe6", "space_group": "C2/m", "property": "relaxed structure and formation energy", "method": {"name": "r²SCAN+rVV10", "program": "dft", "known_error": "On compounds of Pa to Cm in our tests, with or without rVV10, it missed over 50 measured formation enthalpies by 0.07 to 0.08 eV per atom and 147 volumes by 2.2% on average. Its competing phases and elements may have used any of our builds. Put on one zero, their energies agreed within 0.13 meV per atom in nine of ten, but about one magnetic run in fifty ended in another state."}, "notes": ["A learned potential took the relaxation's first steps, and DFT finished it. No distortion of lower symmetry was looked for, except any that an order of spins or orbitals brings, so the crystal may be unstable against one.", "The values with spin–orbit coupling rest on a further run, with no atom moved and the spins started along c. All the others leave it out. With Pa to Cm we haven't tested the coupling's effect on the formation energy against measurement, and it can differ much between functionals and between programs.", "The hull is built from a list of measured and predicted phases of these elements, in the same method. Most of those were relaxed by a learned potential and then loosely by DFT, which in a few left the potential's cell as it was.", "In our tests the cohesive energies of 22 transition metals missed by 0.4 eV per atom on average, and a compound carries its elements' errors in proportion.", "In our tests the cohesive energies of Th to Cm missed by up to 1 eV per atom.", "Without spin–orbit coupling, which lowers free atoms of Tl, Pb, Bi and Po, the cohesive energy is too high.", "A label such as Tl1 counts that element's sites, in the structure's order.", "Our list of phases has no other structure of this formula, so none was compared.", "Few compounds of Pa have been made, so a missing competing phase is likelier than usual.", "Protactinium has no stable isotope, so this crystal is radioactive.", "Its gap is called direct or indirect in the zone of the magnetic cell, which is twice as large as the crystal's primitive cell and folds its bands.", "Without a U, the gap in r²SCAN+rVV10 of a compound with moments on an open d shell can be several times too narrow.", "With spin–orbit coupling a gap in r²SCAN+rVV10 is usually too narrow, so it needn't be nearer the real one than the gap without.", "r²SCAN+rVV10 can choose the wrong magnetic order, or give one to a crystal that really has none."], "caution": "Some of these results are doubtful; see the notes after them.", "structure": {"cell": {"a": 6.828, "b": 11.83, "c": 8.087, "beta": 106.36}, "sites": [["Tl", "2a", 0, 0, 0], ["Tl", "4g", 0, 0.335, 0], ["Mn", "4h", 0, 0.1668, 0.5], ["Pa", "2d", 0, 0.5, 0.5], ["Se", "4i", 0.2272, 0, 0.6977], ["Se", "8j", 0.2352, 0.3309, 0.6981]], "relaxed_in": "r²SCAN+rVV10", "before_relaxation": {"source": "a calculated one from the Alexandria database", "space_group": "C2/m", "cell": {"a": 6.885, "b": 11.922, "c": 8.171, "beta": 106.31}, "sites": [["Tl", "2a", 0, 0, 0], ["Tl", "4g", 0, 0.336, 0], ["Mn", "4h", 0, 0.167, 0.5], ["Pa", "2d", 0, 0.5, 0.5], ["Se", "4i", 0.2244, 0, 0.6948], ["Se", "8j", 0.235, 0.3301, 0.6958]]}}, "values": {"formation_energy_eV_per_atom": -0.962, "energy_above_hull_meV_per_atom": 0, "cohesive_energy_eV_per_atom": 4.05, "band_gap_eV": 1.21, "gap_is_direct": false, "least_direct_gap_eV": 1.22, "density_g_per_cm3": 7.57, "volume_Å3_per_atom": 26.12, "magnetic_order": "antiferromagnetic", "kind_of_order_is_decided_in_this_method": true, "net_moment_μB_per_formula_unit": 0.0, "formation_energy_with_spin_orbit_eV_per_atom": -0.934, "band_gap_with_spin_orbit_eV": 1.08, "dimensions_of_bonding": 3, "is_polar": false, "nearest_neighbours_Å": {"Mn–Se": 2.73, "Pa–Se": 2.77, "Tl–Se": 3.24}, "neighbours": {"Tl1": "6 Se (2 at 3.24 and 4 at 3.28 Å)", "Tl2": "6 Se (2 at 3.25, 2 at 3.27 and 2 at 3.28 Å)", "Mn": "6 Se at 2.73 Å [MnSe₆ octahedron]", "Pa": "6 Se (4 at 2.77 and 2 at 2.78 Å) [PaSe₆ octahedron]", "Se1": "2 Mn at 2.73 Å, 1 Pa at 2.78 Å and 3 Tl (1 at 3.24 and 2 at 3.27 Å)", "Se2": "2 Mn at 2.73 Å, 1 Pa at 2.77 Å and 3 Tl (1 at 3.25 and 2 at 3.28 Å)"}, "shortest_distances_of_other_pairs_Å": {"Tl–Tl": 3.91, "Mn–Mn": 3.94, "Mn–Pa": 3.94}, "lowest_mixture_of_other_formulas": [{"formula": "Tl3PaSe4", "space_group": "Cmmm", "share_of_atoms": 0.667, "formation_energy_eV_per_atom": -0.936, "structure_is_from": "Alexandria"}, {"formula": "MnSe", "space_group": "P6_3/mmc", "share_of_atoms": 0.333, "formation_energy_eV_per_atom": -0.93, "structure_is_from": "the Materials Project"}], "energy_above_that_mixture_meV_per_atom": -28}, "notes_on_the_results": {"notes": ["Through its 6 Se, each Tl shares edges with 6 Tl, 4 Mn and 2 Pa, and corners with 4 Mn and 2 Pa. Through its 6 Se, Mn shares edges with 6 Tl, 3 Mn and 3 Pa, and corners with 6 Tl. Through its 6 Se, Pa shares edges with 6 Tl and 6 Mn, and corners with 6 Tl.", "The formation energy is relative to hcp Tl, antiferromagnetic δ-Mn (lower in r²SCAN+rVV10 than its usual form), tetragonal Pa and trigonal Se.", "Its band edges weren't searched for again with spin–orbit coupling, so its gap with that may be too wide."]}, "run_times": {"relaxation_and_ground_state": ["The learned potential PET-OMat, first guess at the structure, which DFT may not use (12 atoms): 8 s on 4 vCPUs (AMD EPYC).", "r²SCAN+rVV10 single point, 6 runs (12 atoms, spin-polarised): from 12 s (32 k-points, light settings) to 34 s (30 k-points) on 4 vCPUs (Intel Xeon), summing to 2.2 min.", "r²SCAN+rVV10 single point, 8 runs (24 atoms, spin-polarised, light settings): from 7 s (16 k-points) to 20 s (15 k-points) on 16 vCPUs, summing to 94 s.", "r²SCAN+rVV10 relaxation, 4 runs (spin-polarised): from 9 s (12 atoms, 30 k-points, 6 steps) to 73 s (24 atoms, 96 k-points, 4 steps) on 16 vCPUs, summing to 2.7 min.", "r²SCAN+rVV10 single point with band energies, 5 runs (24 atoms, spin-polarised): from 32 s (96 k-points, bands at 20 k-points) to 2.7 min (96 k-points, bands at 55 k-points) on 16 vCPUs, summing to 5.7 min.", "r²SCAN+rVV10+SOC single point with band energies (24 atoms, 12 k-points, bands at 12 k-points): 1.8 min on 16 vCPUs (Intel Xeon).", "Together these used 3.3 vCPU-hours."]}}